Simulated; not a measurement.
{"formula": "C11H24N2O4", "space_group": "P1", "property": "orbital make-up of the electronic states", "method": {"name": "r²SCAN+rVV10, with Löwdin's projections of the states", "program": "our DFT code", "known_error": "In our tests on 61 crystals, our DFT code and VASP agreed within 0.05 eV on a centre and 1 point on a share nine times in ten, but another choice of orbitals often changes a share by 10 to 60% of itself, and typically moves a centre by 0.1 eV, or by 0.3 for an early metal's d and 0.7 for a metal's p."}, "notes": ["Our DFT code projects the states on free atoms' orbitals, made orthogonal by Löwdin's method, and our own script averages over energy, so counts and shares are approximate.", "A shell's centre is the mean energy of the middle 80% of its filled states, over all its element's atoms, and its marks are the means around their 10% and 90% points. Its count includes its share of the bonds, so a formally empty shell has one too.", "What a shell has below the lowest energy that is counted, as in the 2s bands of N, O and F, is left out, so its count can be short.", "Energies are from the valence-band top, and states are counted down to −12 eV. A shell may have gaps between its marks, so its centre is a mean and needn't be a level. Weight in a distant band can pull a mark far out, and the centre too.", "The shares of the highest filled and the lowest empty state are means over any states that are degenerate with them. Those within 0.3 eV can differ, since a flatter band nearby can outweigh that state.", "The rest of the states lies in shells that aren't named, such as most elements' outer s, or in no orbital, as between the atoms.", "The remaining notes are on the crystal's structure and ground state.", "In a crystal of molecules, the gap in r²SCAN+rVV10 was typically 35 to 45% narrower than by G₀W₀ in our tests."], "values": {"filled_shells": {"C 2p": {"electrons_per_atom": 2.8, "centre_eV": -4.2, "lower_mark_eV": -8.3, "upper_mark_eV": -1.8}, "H 1s": {"electrons_per_atom": 0.7, "centre_eV": -4.92, "lower_mark_eV": -9.9, "upper_mark_eV": -1.9}, "O 2p": {"electrons_per_atom": 4.7, "centre_eV": -2.42, "lower_mark_eV": -6.5, "upper_mark_eV": -0.2}, "N 2p": {"electrons_per_atom": 3.9, "centre_eV": -6.67, "lower_mark_eV": -8.8, "upper_mark_eV": -3.1}}, "shares_within_0.3_eV_of_the_valence_band_top_percent": {"O 2p": 81, "C 2p": 9, "N 2p": 5, "H 1s": 3, "the rest": 3}, "shares_within_0.3_eV_of_the_conduction_band_bottom_percent": {"C 2p": 46, "O 2p": 30, "H 1s": 10, "N 2p": 2, "the rest": 12}, "shares_of_the_highest_filled_state_percent": {"O 2p": 78, "C 2p": 11, "N 2p": 6, "H 1s": 2, "the rest": 3}, "shares_of_the_lowest_empty_state_percent": {"C 2p": 48, "O 2p": 34, "H 1s": 8, "N 2p": 2, "the rest": 9}}, "structure": {"cell": {"a": 5.057, "b": 5.377, "c": 12.758, "alpha": 92.43, "beta": 98.58, "gamma": 112.78}, "sites": [["C", "1a", 0, 0, 0], ["C", "1a", -0.0107, 0.8785, 0.8081], ["C", "1a", 0.467, 0.2325, 0.2909], ["C", "1a", 0.5583, 0.6253, 0.894], ["C", "1a", 0.5957, 0.241, 0.4082], ["C", "1a", 0.6072, 0.9683, 0.432], ["C", "1a", 0.6684, 0.2257, 0.2139], ["C", "1a", 0.8058, 0.899, 0.8905], ["C", "1a", 0.8391, 0.1398, 0.6682], ["C", "1a", 0.8514, 0.8671, 0.692], ["C", "1a", 0.9101, 0.5035, 0.2122], ["H", "1a", 0.0546, 0.4946, 0.1577], ["H", "1a", 0.0421, 0.5863, 0.2913], ["H", "1a", 0.0302, 0.6074, 0.6297], ["H", "1a", 0.0313, 0.6943, 0.8163], ["H", "1a", 0.1045, 0.8612, 0.0228], ["H", "1a", 0.1716, 0.201, 1.0004], ["H", "1a", 0.2016, 0.0506, 0.8236], ["H", "1a", 0.1912, 0.1658, 0.4511], ["H", "1a", 0.2521, 0.9404, 0.6466], ["H", "1a", 0.2584, 0.0565, 0.2718], ["H", "1a", 0.4138, 0.4994, 0.4693], ["H", "1a", 0.4196, 0.4138, 0.283], ["H", "1a", 0.4682, 0.2828, 0.5545], ["H", "1a", 0.4192, 0.6441, 0.9491], ["H", "1a", 0.4219, 0.5396, 0.8158], ["H", "1a", 0.5378, 0.1538, 0.1339], ["H", "1a", 0.6482, 0.4794, 0.922], ["H", "1a", 0.6326, 0.7059, 0.6732], ["H", "1a", 0.7121, 0.0463, 0.8682], ["H", "1a", 0.761, 0.0773, 0.2351], ["H", "1a", 0.8165, 0.6475, 0.1857], ["H", "1a", 0.8142, 0.4021, 0.4286], ["H", "1a", 0.8742, 0.0109, 0.0612], ["H", "1a", 0.9724, 0.8229, 0.5442], ["O", "1a", 0.0564, 0.3087, 0.6369], ["O", "1a", 0.3912, 0.8003, 0.4643], ["O", "1a", 0.6172, 0.1796, 0.683], ["O", "1a", 0.828, 0.9272, 0.4165], ["N", "1a", 0.0357, 0.8046, 0.6234], ["N", "1a", 0.4074, 0.3019, 0.4753]], "relaxed_in": "r²SCAN+rVV10", "starting_structure": "a measured one from the Crystallography Open Database"}, "ground_state": {"method": "r²SCAN+rVV10", "program": "our DFT code", "energy_above_hull_meV_per_atom": 65, "magnetic_order": "none"}, "notes_on_the_results": {"notes": ["The remaining notes are on the crystal's structure and ground state.", "Its volume ends 6% smaller than in the measured structure from which it began. The calculation leaves out thermal and zero-point expansion."]}, "run_times": {"this_property": ["Our DFT code, r²SCAN+rVV10 single point with density of states (41 atoms, 90 k-points, 660-point k-mesh for the density of states): 1.8 min on 16 vCPUs (AMD EPYC)."]}}